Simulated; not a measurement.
{"formula": "In4Te3Se", "space_group": "Pmn2_1", "property": "relaxed structure and formation energy", "method": {"name": "r²SCAN+rVV10", "program": "dft", "known_error": "On layered crystals in our tests, it missed measured formation enthalpies by 0.08 eV per atom and volumes by 1.9% on average. Its competing phases and elements may have used any of our builds. Put on one zero, their energies agreed within 0.13 meV per atom in nine of ten, but about one magnetic run in fifty ended in another state."}, "notes": ["A learned potential took the relaxation's first steps, and DFT finished it. No distortion of lower symmetry was looked for, except any that an order of spins or orbitals brings, so the crystal may be unstable against one.", "The values with spin–orbit coupling rest on a further run, with no atom moved. All the others leave it out.", "The hull is built from a list of measured and predicted phases of these elements, in the same method. Most of those were relaxed by a learned potential and then loosely by DFT, which in a few left the potential's cell as it was.", "A label such as In1 counts that element's sites, in the structure's order.", "The formation energy is relative to fcc In, trigonal Te and trigonal Se.", "Our list of phases has no other structure of this formula, so none was compared."], "caution": "Some of these results are doubtful; see the notes after them.", "values": {"formation_energy_eV_per_atom": -0.342, "energy_above_hull_meV_per_atom": 150, "cohesive_energy_eV_per_atom": 2.94, "band_gap_eV": 0.16, "gap_is_direct": false, "least_direct_gap_eV": 0.44, "density_g_per_cm3": 5.23, "volume_Å3_per_atom": 36.56, "magnetic_order": "none", "formation_energy_with_spin_orbit_eV_per_atom": -0.336, "band_gap_with_spin_orbit_eV": 0.15, "least_direct_gap_with_spin_orbit_eV": 0.44, "dimensions_of_bonding": 2, "is_polar": true, "nearest_neighbours_Å": {"In–Se": 2.59, "In–Te": 2.78}, "neighbours": {"In1": "1 Se at 2.63 Å and 3 Te (1 at 2.79 and 2 at 2.82 Å) [InSeTe₃ tetrahedron, angles 90 to 124°]", "In2": "1 Se at 2.59 Å and 3 Te (2 at 2.78 and 1 at 2.82 Å) [InSeTe₃ tetrahedron, angles 103 to 115°]", "In3": "1 Se at 2.98 Å, 3 Te (1 at 3.17, 1 at 3.23 and 1 at 3.58 Å) and 1 In at 3.38 Å [InSeTe₃, with angles of 85 to 154°; 1 more Te at 3.77 Å]", "Te1": "4 In (1 at 2.79, 1 at 2.82 and 2 at 3.17 Å, the nearest two 104° apart)", "Te2": "4 In (2 at 2.78 to 2.82 and 2 at 3.23 to 3.58 Å, the nearest two 102° apart)", "Se": "4 In (1 at 2.59, 1 at 2.63 and 2 at 2.98 Å, the nearest two 109° apart)"}, "lowest_mixture_of_other_formulas": [{"formula": "InTe", "space_group": "R3m", "share_of_atoms": 0.75, "formation_energy_eV_per_atom": -0.439, "structure_is_by_analogy": true}, {"formula": "InSe", "space_group": "R3m", "share_of_atoms": 0.25, "formation_energy_eV_per_atom": -0.654, "structure_is_from": "the Materials Project"}], "energy_above_that_mixture_meV_per_atom": 150}, "structure": {"cell": {"a": 8.678, "b": 9.759, "c": 6.907}, "sites": [["In", "2a", 0, 0.1079, 0], ["In", "2a", 0, 0.8404, 0.4834], ["In", "4b", 0.1947, 0.3444, 0.4261], ["Te", "2a", 0, 0.8322, 0.8921], ["Te", "4b", 0.2295, 0.2966, 0.8866], ["Se", "2a", 0, 0.0951, 0.3802]], "relaxed_in": "r²SCAN+rVV10", "before_relaxation": {"source": "a calculated one from the Alexandria database", "space_group": "Pmn2_1", "cell": {"a": 8.873, "b": 10.057, "c": 7.099}, "sites": [["In", "2a", 0, 0.1172, 0], ["In", "2a", 0, 0.8522, 0.4843], ["In", "4b", 0.2069, 0.3348, 0.4327], ["Te", "2a", 0, 0.848, 0.8871], ["Te", "4b", 0.237, 0.2921, 0.8911], ["Se", "2a", 0, 0.1019, 0.375]]}}, "notes_on_the_results": {"notes": ["With a gap as narrow as this crystal's, r²SCAN+rVV10 can put the wrong valley lowest, as it does in Ge.", "In a separate calculation of its elastic constants at 0 K, a strain lowered the structure's energy, so it came out mechanically unstable. These values are for it undistorted.", "Through its 3 Te and 1 Se, each In shares corners with 12 In (In–Se/Te–In 69 to 139°).", "The strongest bonds, judged by their lengths, form layers, and the shortest contact between those is In–Te at 3.58 Å.", "No moments survive from a start with parallel spins.", "The band gap is indirect, from Γ to a point near k = (0, 0.32, 0). At their nearest, the two edges' k-points lie 0.21 Å⁻¹ apart. The least direct gap lies at a point near k = (0, 0.18, 0). Here k is in the reciprocal axes of the conventional cell.", "Spin–orbit coupling changes the gap by at most a third, and on average narrows the direct gaps by under a third of the least one, so the bands are taken not to be inverted by it.", "In r²SCAN+rVV10, a gap as narrow as this crystal's is often half the real one, or less."]}, "run_times": {"relaxation_and_ground_state": ["The learned potential PET-MAD, first guess at the structure, which DFT may not use (16 atoms): 9 s on 4 vCPUs (Intel Xeon).", "r²SCAN+rVV10 single point, 4 runs (16 atoms): from 17 s (24 k-points, light settings) to 34 s (16 k-points, spin-polarised) on 4 vCPUs (AMD EPYC), summing to 1.7 min.", "r²SCAN+rVV10 relaxation, 2 runs (16 atoms): 15 s (72 k-points, 2 steps) and 42 s (36 k-points, 11 steps) on 16 vCPUs (AMD EPYC).", "r²SCAN+rVV10 single point with band energies, 3 runs (16 atoms, 54 k-points): from 20 s (bands at 14 k-points) to 32 s (bands at 73 k-points) on 16 vCPUs (AMD EPYC), summing to 76 s.", "r²SCAN+rVV10+SOC single point with band energies, 2 runs (16 atoms, 24 k-points): 45 s (bands at 15 k-points) and 47 s (with a search for the band edges over many further k-points) on 16 vCPUs (AMD EPYC).", "Together these used 67 vCPU-minutes."]}}